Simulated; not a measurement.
{"formula": "Zr5Ru3", "space_group": "P4/mmm", "property": "relaxed structure and formation energy", "method": {"name": "r²SCAN", "program": "dft", "known_error": "On alloys and other crystals with few anions or none in our tests, it missed measured formation enthalpies by 0.05 eV per atom and volumes by 1.5% on average. Its competing phases and elements may have used one too. Put on one zero, their energies agreed within 0.13 meV per atom in nine of ten, but about one magnetic run in fifty ended in another state."}, "notes": ["A learned potential took the relaxation's first steps, and DFT finished it. No distortion of lower symmetry was looked for, except any that an order of spins or orbitals brings, so the crystal may be unstable against one.", "The hull is built from a list of measured and predicted phases of these elements, in the same method. Most of those were relaxed by a learned potential and then loosely by DFT, which in a few left the potential's cell as it was.", "In our tests the cohesive energies of 22 transition metals missed by 0.4 eV per atom on average, and a compound carries its elements' errors in proportion.", "The states at the Fermi level are averaged over about 0.1 eV.", "A label such as Zr1 counts that element's sites, in the structure's order.", "The formation energy is relative to ω-Zr (lower in r²SCAN than its usual form) and hcp Ru.", "Our list of phases has no other structure of this formula, so none was compared."], "structure": {"cell": {"a": 3.278, "c": 13.846}, "sites": [["Zr", "1a", 0, 0, 0], ["Zr", "2g", 0, 0, 0.2339], ["Zr", "2h", 0.5, 0.5, 0.3832], ["Ru", "1b", 0, 0, 0.5], ["Ru", "2h", 0.5, 0.5, 0.1169]], "relaxed_in": "r²SCAN", "before_relaxation": {"source": "a calculated one from the Alexandria database", "space_group": "P4/mmm", "cell": {"a": 3.293, "c": 13.881}, "sites": [["Zr", "1a", 0, 0, 0], ["Zr", "2g", 0, 0, 0.2347], ["Zr", "2h", 0.5, 0.5, 0.3826], ["Ru", "1b", 0, 0, 0.5], ["Ru", "2h", 0.5, 0.5, 0.1174]]}}, "values": {"formation_energy_eV_per_atom": -0.518, "energy_above_hull_meV_per_atom": 22, "cohesive_energy_eV_per_atom": 6.44, "band_gap_eV": 0.0, "states_at_fermi_level_per_eV_per_atom": 0.65, "unenhanced_sommerfeld_coefficient_mJ_per_K2_per_mol_of_atoms": 1.53, "density_g_per_cm3": 8.48, "volume_Å3_per_atom": 18.6, "magnetic_order": "none", "dimensions_of_bonding": 3, "is_polar": false, "nearest_neighbours_Å": {"Zr–Ru": 2.83}, "neighbours": {"Zr1": "8 Ru at 2.83 Å and 6 Zr (2 at 3.24 and 4 at 3.28 Å)", "Zr2": "4 Ru at 2.83 Å and 9 Zr (4 at 3.11, 1 at 3.24 and 4 at 3.28 Å)", "Zr3": "4 Ru at 2.83 Å and 9 Zr (4 at 3.11, 1 at 3.23 and 4 at 3.28 Å)", "Ru1": "8 Zr at 2.83 Å and 4 Ru at 3.28 Å", "Ru2": "8 Zr at 2.83 Å and 5 Ru (1 at 3.24 and 4 at 3.28 Å)"}, "lowest_mixture_of_other_formulas": [{"formula": "ZrRu", "space_group": "Pm-3m", "share_of_atoms": 0.75, "formation_energy_eV_per_atom": -0.72, "structure_is_from": "the Materials Project"}, {"formula": "Zr", "share_of_atoms": 0.25}], "energy_above_that_mixture_meV_per_atom": 22}, "notes_on_the_results": {"notes": ["The relaxed crystal is itself among the listed phases, one from Alexandria.", "No lower state came from starting with parallel or opposed spins."]}, "run_times": {"relaxation_and_ground_state": ["The learned potential PET-MAD, first guess at the structure, which DFT may not use (8 atoms): 24 s on 4 vCPUs (AMD EPYC).", "r²SCAN single point, 11 runs: from 9 s (8 atoms, 256 k-points, light settings) to 43 s (16 atoms, 128 k-points, spin-polarised, light settings) on 4 vCPUs (AMD EPYC), summing to 3.7 min.", "r²SCAN relaxation (8 atoms, 256 k-points, 5 steps): 16 s on 4 vCPUs (AMD EPYC).", "r²SCAN single point with band energies (8 atoms, 288 k-points, bands at 162 k-points): 30 s on 4 vCPUs (AMD EPYC).", "Together these used 20 vCPU-minutes."]}}